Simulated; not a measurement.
{"formula": "La5Ga3", "space_group": "I4/mcm", "property": "electric field gradients and quadrupole couplings", "method": {"name": "r²SCAN", "program": "dft", "known_error": "In our tests on 74 crystals, none a known magnet or with a U, 83 quadrupole couplings lay typically 10% from the measured ones, but small ones can be far off, and in four salts with nearly degenerate d orbitals Fe's Mössbauer splittings were mostly 1.6 to 3 times too large."}, "notes": ["The gradients are for atoms at rest. Vzz is the tensor's principal value of largest size. A coupling is the size of eQVzz/h, for the isotope's tabulated quadrupole moment Q (Stone, IAEA, INDC(NDS)-0833, 2021). A site's number counts its element's sites in the structure's order.", "The gradients are those of the magnetic state, whose order, uneven filling of the orbitals or slight distortion can give a site a gradient or an asymmetry that the structure's symmetry forbids. Where it makes a site's atoms differ, the largest is given. An NQR line leaves out the hyperfine field of that order, which would split it."], "caution": "Some of these results are doubtful; see the notes after them.", "structure": {"cell": {"a": 12.268, "c": 6.316}, "sites": [["La", "4b", 0, 0.5, 0.25], ["La", "16k", 0.0903, 0.2135, 0], ["Ga", "4a", 0, 0, 0.25], ["Ga", "8h", 0.158, 0.658, 0]], "relaxed_in": "r²SCAN", "starting_structure": "a calculated one from the Alexandria database"}, "values": {"sites": {"La1": {"Vzz_1e21_V_per_m2": 26.2, "asymmetry": 0.0, "isotope": "139La", "quadrupole_coupling_size_MHz": 130, "highest_NQR_line_MHz": 27.9}, "La2": {"Vzz_1e21_V_per_m2": 8.71, "asymmetry": 0.83, "isotope": "139La", "quadrupole_coupling_size_MHz": 43.4, "highest_NQR_line_MHz": 8.61}, "Ga1": {"Vzz_1e21_V_per_m2": 8.98, "asymmetry": 0.0, "Vzz_axis": "along c (towards a neighbouring Ga)", "isotope": "69Ga", "quadrupole_coupling_size_MHz": 37.1, "highest_NQR_line_MHz": 18.6}, "Ga2": {"Vzz_1e21_V_per_m2": 1.38, "asymmetry": 0.66, "Vzz_axis": "along c", "isotope": "69Ga", "quadrupole_coupling_size_MHz": 5.7, "highest_NQR_line_MHz": 3.05}}}, "ground_state": {"method": "r²SCAN", "program": "dft", "energy_above_hull_meV_per_atom": 27, "magnetic_order": "ferromagnetic"}, "notes_on_the_results": {"notes": ["By Löwdin's projections, Ga1's p orbital along the axis of Vzz holds 0.63 electrons, and the two across it 0.86 each on average; Ga2's p orbital along the axis of Vzz holds 0.83 electrons, and the two across it 0.79 each on average. These counts move charge from anions to cations, so they compare only between sites with like neighbours, and to about 0.03 electron. In our tests such counts followed large changes of a gradient, but not always those of about 10%.", "At La1 and La2, a coarser mesh of k-points may change the gradient by up to a quarter, or by 0.04 × 10²¹ V/m² where it is small.", "Where the asymmetry is near 1, Vzz's sign and axis say little.", "The remaining notes are on the crystal's structure and ground state.", "The crystal lies 27 meV per atom above another structure of this formula, a measured one (COD 1528254) in space group P4/ncc.", "DFT often gives a metal weak moments that the real one lacks, so this one's may not be real."]}, "run_times": {"this_property": ["r²SCAN single point with electric field gradients, 2 runs (16 atoms, spin-polarised): 59 s (180 k-points) and 91 s (384 k-points) on 16 vCPUs (AMD EPYC).", "r²SCAN single point (16 atoms, 180 k-points, spin-polarised): 71 s on 16 vCPUs (AMD EPYC).", "Together these used 59 vCPU-minutes."]}}